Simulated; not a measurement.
{"formula": "WB", "space_group": "I4_1/amd", "property": "Bader charges", "method": {"name": "r²SCAN, with Bader's analysis of the density", "program": "our DFT code", "known_error": "In our tests on over 100 crystals, our DFT code's and VASP's mean charges of an element differed by 0.01 e in the median, and by about 0.3 e at most, in perchlorates, where our DFT code's match a calculation with all the electrons."}, "notes": ["A Bader charge is not an oxidation state: in a salt it's usually smaller, and in an alloy it also counts how the atoms share the space.", "Our own script averages the atoms' charges, and gives any maximum of the density on a bond between two like atoms of a non-metal or metalloid to those atoms.", "Electrons between the atoms, as in an electride, count as an atom's unless the density has a maximum there.", "The values leave out spin–orbit coupling."], "values": {"mean_charges_e": {"W": 0.82, "B": -0.82}, "mean_basin_volumes_Å3": {"W": 12.7, "B": 7.9}}, "structure": {"origin_choice": 2, "cell": {"a": 3.129, "c": 16.891}, "sites": [["W", "8e", 0, 0.25, 0.0719], ["B", "8e", 0, 0.25, 0.2188]], "relaxed_in": "r²SCAN", "starting_structure": "a measured one from the Crystallography Open Database"}, "ground_state": {"method": "r²SCAN", "program": "our DFT code", "energy_above_hull_meV_per_atom": 0, "magnetic_order": "none"}, "run_times": {"this_property": ["Our DFT code, r²SCAN single point with Bader charges (8 atoms, 1,024 k-points): 34 s on 4 vCPUs (Intel Xeon)."]}}